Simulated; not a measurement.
{"formula": "CsNpSeS", "space_group": "P-3m1", "property": "Bader charges", "method": {"name": "r²SCAN+rVV10, with Bader's analysis of the density", "program": "our DFT code", "known_error": "In our tests on over 100 crystals, our DFT code's and VASP's mean charges of an element differed by 0.01 e in the median, and by about 0.3 e at most, in perchlorates, where our DFT code's match a calculation with all the electrons."}, "notes": ["Sites are numbered by element in the order of the structure's list, and are given only where an element's atoms differ by 0.05 e or more.", "A Bader charge is not an oxidation state: in a salt it's usually smaller, and in an alloy it also counts how the atoms share the space.", "Our own script averages the atoms' charges, and gives any maximum of the density on a bond between two like atoms of a non-metal or metalloid to those atoms.", "The values leave out spin–orbit coupling.", "The remaining notes are on the crystal's structure and ground state.", "A partly filled 5f shell has several states in r²SCAN, and a calculation can end in one that is up to 0.1 eV per atom above the lowest, with another gap and another ranking of the magnetic orders.", "The ground state's moments on neptunium are the spins alone, without the orbital moments that spin–orbit coupling brings. The real moments on neptunium, and their order, may be quite different, or they may vanish.", "r²SCAN puts the filled 5f levels of neptunium too high and the empty ones too low, so the real gap may be much wider than r²SCAN's.", "With spin–orbit coupling a gap in r²SCAN+rVV10 is usually too narrow, so it needn't be nearer the real one than the gap without.", "r²SCAN+rVV10 can choose the wrong magnetic order, or give one to a crystal that really has none."], "caution": "The crystal's structure or ground state is in some doubt; see the notes after the results.", "structure": {"cell": {"a": 4.266, "c": 16.281}, "sites": [["Cs", "2d", "1/3", "2/3", 0.2424], ["Np", "1a", 0, 0, 0], ["Np", "1b", 0, 0, 0.5], ["Se", "2d", "1/3", "2/3", 0.5989], ["S", "2d", "1/3", "2/3", 0.9109]], "relaxed_in": "r²SCAN+rVV10", "starting_structure": "a calculated one from the Open Quantum Materials Database"}, "values": {"mean_charges_e": {"Cs": 0.77, "Np": 1.84, "Se": -1.28, "S": -1.34}, "charges_of_unlike_sites_e": {"Np1": 1.89, "Np2": 1.79}, "mean_basin_volumes_Å3": {"Cs": 37.2, "Np": 22.2, "Se": 36.3, "S": 32.6}}, "ground_state": {"method": "r²SCAN+rVV10", "program": "our DFT code", "energy_above_hull_meV_per_atom": 2, "magnetic_order": "ferromagnetic", "kind_of_order_is_decided_in_this_method": false}, "notes_on_the_results": {"notes": ["The remaining notes are on the crystal's structure and ground state.", "The magnetic order is undecided, since the states that were compared may fill their orbitals differently.", "The gap depends on the magnetic order: on the k-points of the final runs in r²SCAN+rVV10, an order with opposed spins at +4.1 meV per Np has a gap about 0.7 eV wider than the given order's."]}, "run_times": {"this_property": ["Our DFT code, r²SCAN+rVV10 single point with Bader charges (8 atoms, 288 k-points, spin-polarised): 52 s on 16 vCPUs (Intel Xeon)."]}}